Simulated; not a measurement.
{"property": "adsorption energy", "adsorbate": "Hf(NEtMe)4", "adsorbate_name": "tetrakis(ethylmethylamido)hafnium", "adsorbate_formula": "C12H32HfN4", "surface": "bare Al(111)", "series": ["Adsorption of compounds of Hf on bare Al(111), changing the ligands", "Adsorption of Hf(NEtMe)4 on the close-packed faces of bare metals, changing the metal"], "definition": "The energy of the slab with one adsorbate, less those of the relaxed clean slab and the free adsorbate, so that a negative one means binding. It has no zero-point, thermal or spin–orbit term.", "method": "Plane-wave PAW DFT, with a dipole correction and Gaussian smearing of 0.2 eV, extrapolated to none. r²SCAN+rVV10 relaxed the slabs at a cutoff of 570 eV with a shifted 2×2 mesh, and their energies are single points with a shifted 3×3 mesh. rev-vdW-DF2 and vdW-DF2 each relaxed the lowest structure and its references again, with no search of its own (so a looser form may be lower in it) and with the slab scaled to its own lattice, at 510 eV (570 for vdW-DF2). The free adsorbate is in a box, at Γ with 0.01 eV of smearing, relaxed from a conformer that the learned potential OrbMol chose. The DFT code's cutoffs are the middle of a smooth edge, and its single points have its search for lower electronic states. The slab's runs have no spin.", "slab": "The slab was cut from the bulk crystal, with 4 atomic layers. The lowest 2 are held at the bulk's places. Its pattern was then repeated in a wider cell. Its cell has 84 Al, and one adsorbate on one side, which is 0.69 per nm².", "search": "The learned potential PET-MAD with D3 and another learned potential proposed poses from 240 starts and 48 further moves. DFT took a few steps in 10 trials, and went on to relax 2. The search was for the whole molecule, and didn't look for its reactions, whose products may lie much lower. Starts were put in contact, so a barrier may lie between the gas and a structure here.", "known_errors": "Against 16 measured energies of NH₃ and small organic molecules on Cu, Ag, Au and Pt, r²SCAN+rVV10 failed our check. It missed them by 0.22 eV on average (31% of their mean), always binding too strongly, and changes between like cases by 0.22 eV (42%). The other methods' errors in the energies were 11% in rev-vdW-DF2, 34% in vdW-DF2 and 55% in RPBE (4 cases). None of those adsorbates had Hf. Against the RPA on its own structures, on Cu, Ru, Mo and TiN, r²SCAN+rVV10 bound molecules more strongly by 0.42 eV on average (44%, in 38 cases), and atoms and radicals by 0.45 eV (12%, in 17). rev-vdW-DF2 did so by 21% and 13%. In 70 random cases, two searches that were at least as thorough as this one differed by over 0.05 eV in five (by up to 1.2 eV, or about 50%), and in a sixth only one of them found a minimum with the molecule whole. So a lower structure is missed in a few per cent or more. In 25 cases, 1.3 to 2 times the area moved the energy by 0.02 eV on average (1%), and 0.19 at most. On ten metallic faces two more held layers moved CO's and O's energies by 0.06 eV on average (2%), and by 0.13 at most.", "adsorption_energy_eV": {"r²SCAN+rVV10": -1.52, "rev-vdW-DF2": -1.52, "vdW-DF2": -0.81}, "agreement": "The 3 functionals agree on the sign. They span 0.71 eV, or 47% of r²SCAN+rVV10's value.", "log10_of_the_desorption_rate_per_s": {"about": "Only an estimate, which takes the binding energy for the barrier. Its prefactor of 1e16 per second is assumed, and could be off by two or three powers of ten. Each 0.1 eV of error in the energy is about another, and r²SCAN+rVV10 mostly binds too strongly, so the true rate is probably higher, and may lie outside the range. A reaction may come first.", "150 °C": {"r²SCAN+rVV10": -2, "range_over_the_functionals": [-2, 6]}, "300 °C": {"r²SCAN+rVV10": 3, "range_over_the_functionals": [3, 9]}}, "in_r²SCAN+rVV10": {"geometry": {"about": "A bond here is a distance within 0.4 Å of the sum of two covalent radii, or 0.3 Å with H.", "binding": "2 of its N are each bonded to 1 Al of the surface; its Hf is bonded to 2 Al of the surface.", "bonds_to_the_surface": {"adsorbate N (which had bonds to 2 C and 1 Hf) to surface Al": {"ang": [1.98, 2.01], "bond_index_ICOBI": [0.57, 0.54]}, "adsorbate Hf (which had bonds to 4 N) to surface Al": {"ang": [3.23, 3.25], "bond_index_ICOBI": [0.24, 0.17]}}, "height_of_its_lowest_N_over_the_outermost_Al_ang": 2.54, "its_most_changed_bonds_free_and_adsorbed_ang": {"Hf–N": [[2.047, 2.374], [2.05, 2.328], [2.032, 2.023], [2.038, 2.032]], "C–N": [[1.45, 1.491], [1.452, 1.49], [1.451, 1.477], [1.451, 1.477]], "C–H": [[1.1, 1.089], [1.103, 1.093], [1.104, 1.095], [1.101, 1.093]]}, "largest_move_in_the_slab_but_for_H_ang": {"Al": 0.61}, "shortest_distance_to_its_periodic_images_ang": 4.45}, "parts_of_the_energy_eV": {"straining_the_slab": 0.6, "straining_the_adsorbate": 3.13, "between_its_periodic_images_without_the_slab": -0.02, "joining_the_two_in_those_shapes": -5.23}, "rVV10's_term_within_the_whole_eV": -0.98, "bader_charges_e": {"warning": "Some basins in these runs were ill defined or lay off the nuclei, so these charges are less sure than usual.", "net_on_the_adsorbate's_atoms": -0.59, "at_its_closest_bonds_before_and_after": {"adsorbate N (which had bonds to 2 C and 1 Hf)": [-1.27, -1.44], "adsorbate Hf (which had bonds to 4 N)": [2.41, 2.25], "surface Al": [0.02, 0.81]}}, "dipole_of_the_free_adsorbate_debye": 0.35, "work_function_clean_and_covered_eV": [4.13, 2.85], "other_relaxed_structures": [{"binding": "1 of its N is bonded to 1 Al of the surface.", "closest_bonds": ["adsorbate N (which had bonds to 2 C and 1 Hf) to surface Al, 2.02 Å"], "energy_from_the_same_zero_eV": -1.33}], "structure": {"about": "In Å, from the slab's nearest atom, with z along the outward normal.", "cell_ang": [[12.924, 0.0, 0.0], [-6.462, 11.193, 0.0], [0.0, 0.0, 31.0]], "adsorbate": ["Hf -0.50 2.42 2.34", "C 1.40 1.49 5.92", "C 0.90 2.75 5.22", "N 0.93 2.68 3.77", "C 2.27 2.93 3.26", "H 0.75 0.63 5.70", "H 2.41 1.23 5.61", "H 1.41 1.63 7.00", "H 1.51 3.60 5.55", "H -0.12 2.97 5.56", "H 2.29 2.92 2.16", "H 2.64 3.92 3.58", "H 2.99 2.18 3.60", "C -4.64 2.84 3.59", "C -3.60 2.10 2.76", "N -2.24 2.09 3.31", "C -2.25 1.58 4.68", "H -4.33 3.86 3.81", "H -4.86 2.34 4.53", "H -5.57 2.88 3.01", "H -3.93 1.06 2.62", "H -3.56 2.54 1.76", "H -2.67 2.31 5.39", "H -1.24 1.34 5.02", "H -2.84 0.66 4.75", "C 0.21 5.88 3.95", "C 0.23 5.58 2.46", "N -0.86 4.69 1.96", "C -2.14 5.17 2.52", "H 0.09 4.98 4.55", "H -0.58 6.58 4.22", "H 1.16 6.34 4.23", "H 0.17 6.54 1.93", "H 1.18 5.14 2.17", "H -2.98 4.66 2.04", "H -2.27 6.25 2.32", "H -2.20 5.00 3.59", "C -0.55 -2.18 2.86", "C -0.90 -0.70 2.72", "N 0.08 0.15 1.97", "C 1.43 -0.13 2.49", "H -1.42 -2.71 3.26", "H 0.29 -2.34 3.55", "H -0.29 -2.64 1.91", "H -1.00 -0.30 3.74", "H -1.87 -0.59 2.24", "H 1.77 -1.14 2.23", "H 1.46 -0.02 3.58", "H 2.15 0.56 2.06"], "nearest_atoms_of_the_slab": ["Al 0.00 0.00 0.00", "Al -0.90 4.72 -0.04", "Al -0.90 -2.67 -0.68", "Al 0.01 7.40 -0.67", "Al 2.77 0.50 -0.68", "Al -4.63 1.55 -0.68", "Al -3.66 4.23 -0.69", "Al 1.87 5.28 -0.67", "Al -1.84 2.09 -0.60", "Al -2.75 -0.57 -0.64", "Al 0.94 2.63 -0.54", "Al 1.85 -2.16 -0.65", "Al -2.75 6.88 -0.65", "Al 3.73 3.17 -0.64", "Al 0.94 -4.83 -0.63", "Al -6.43 3.70 -0.62"]}}, "as_the_other_functionals_relaxed_it": {"rev-vdW-DF2": {"lattice_longer_by_percent": 1.3, "bond_from_its_N_to_Al_ang": 1.99}, "vdW-DF2": {"lattice_longer_by_percent": 2.6, "binding": "2 of its N are each bonded to 1 Al of the surface; its Hf is bonded to 1 Al of the surface.", "bond_from_its_N_to_Al_ang": 2.0}}, "orbital_levels_from_the_vacuum_eV": {"about": "An empty level within 1.2 eV of the vacuum is left out.", "r²SCAN+rVV10": {"free_adsorbate": {"highest_filled": -4.68}}}, "runs_below": "They are those on the slab with its adsorbate, and any that ran out of memory. The references' had like inputs, and are left out with their warnings. The first steps were stopped after six on purpose, which the DFT code can call a failure.", "run_times": ["relaxations with a learned potential, and not DFT (133 atoms): 50 s on one shared H100.", "search for poses with the learned potential PET-MAD-S 1.6.0 and D3 (133 atoms): 1,853 s on 16 vCPUs (Intel Xeon).", "r²SCAN+rVV10 first steps from several poses in the DFT code, 3 runs (133 atoms): 587 to 846 s each on 8 vCPUs (AMD EPYC, Intel Xeon).", "r²SCAN+rVV10 relaxation, 2 runs (133 atoms): 62 to 488 s each on 8 vCPUs (AMD EPYC, Intel Xeon).", "run in the DFT code that needed more memory: 617 s on 8 vCPUs (Intel Xeon).", "r²SCAN+rVV10 single point (133 atoms): 560 s on 16 vCPUs (Intel Xeon).", "r²SCAN+rVV10 single point (133 atoms): 591 s on 8 vCPUs (Intel Xeon).", "rev-vdW-DF2 relaxation (133 atoms): 446 s on 8 vCPUs (AMD EPYC).", "rev-vdW-DF2 single point (133 atoms): 88 s on 8 vCPUs (AMD EPYC).", "vdW-DF2 relaxation (133 atoms): 511 s on 8 vCPUs (AMD EPYC).", "vdW-DF2 single point (133 atoms): 108 s on 8 vCPUs (AMD EPYC)."]}